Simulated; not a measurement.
{"series": "Ions by the loss of Me from TiMeₙ, in the gas", "what_changes": "the number of Me ligands, n", "about": "These values are gathered from the members' own records, and the series may have further members that aren't given here. A pair of members is compared in the methods that have both. The methods disagree on it if two put it in opposite orders, each by more than any stated margin, and it's otherwise too close to tell if one is within that margin. Signs are counted likewise. A percentage is null where the mean size is within the margin. Agreement between methods doesn't show that they're right.", "quantities": [{"quantity": "the threshold at 0 K of dissociative attachment, with the electron on what is lost, in eV", "methods_and_checks": ["A threshold is the least energy that an electron has to bring for the parts at rest, with no barrier or resonance calculated, and a negative one means that the step gives out energy. Single points in PySCF, in a triple-zeta basis with diffuse functions (quadruple zeta for CCSD(T)), on ωB97X-D3(BJ) structures, with a shared spin–orbit shift and, unless the value is vertical, zero-point energy. A member may never have been made. Each ion has the lowest form that any start reached. Other isomers weren't searched for, and may lie lower. Thresholds of attachment aren't checked against measurements."], "members": [{"member": "e⁻ + TiMe → Ti + CH3⁻", "note": "The methods disagree on the spin of Ti: the quintet is lower in r²SCAN-D4, by up to 0.37 eV. The relaxed Ti is taken as the triplet in every method.", "ωB97M-V": 2.06, "PBE0-D3(BJ)": 2.56, "r²SCAN-D4": 2.91, "B2GP-PLYP-D3(BJ)": 2.04, "CCSD(T)": 1.94}, {"member": "e⁻ + TiMe2 → TiMe + CH3⁻", "ωB97M-V": 2.66, "PBE0-D3(BJ)": 2.67, "r²SCAN-D4": 2.67, "B2GP-PLYP-D3(BJ)": 2.71, "CCSD(T)": 2.75}, {"member": "e⁻ + TiMe3 → TiMe2 + CH3⁻", "ωB97M-V": 2.67, "PBE0-D3(BJ)": 2.74, "r²SCAN-D4": 2.77, "B2GP-PLYP-D3(BJ)": 2.75, "CCSD(T)": 2.82}, {"member": "e⁻ + TiMe4 → TiMe3 + CH3⁻", "ωB97M-V": 2.55, "PBE0-D3(BJ)": 2.68, "r²SCAN-D4": 2.81, "B2GP-PLYP-D3(BJ)": 2.78, "CCSD(T)": 2.73}], "agreement": {"margin": 0.05, "all methods": {"on_each_member's_sign": {"agree": 4, "disagree": 0}, "on_each_pair's_order": {"agree": 0, "disagree": 4, "too_close_to_tell": 2}}, "PBE0-D3(BJ) against ωB97M-V": {"on_each_member's_sign": {"agree": 4, "disagree": 0}, "on_each_pair's_order": {"agree": 4, "disagree": 0, "too_close_to_tell": 2}, "mean_difference": 0.178, "mean_absolute_difference_as_percent_of_the_mean_size": 7.1, "mean_absolute_difference_in_changes_between_members_as_percent_of_their_mean_size": 78.9}, "r²SCAN-D4 against ωB97M-V": {"on_each_member's_sign": {"agree": 4, "disagree": 0}, "on_each_pair's_order": {"agree": 0, "disagree": 4, "too_close_to_tell": 2}, "mean_difference": 0.305, "mean_absolute_difference_as_percent_of_the_mean_size": 12.3, "mean_absolute_difference_in_changes_between_members_as_percent_of_their_mean_size": 138.1}, "B2GP-PLYP-D3(BJ) against ωB97M-V": {"on_each_member's_sign": {"agree": 4, "disagree": 0}, "on_each_pair's_order": {"agree": 3, "disagree": 1, "too_close_to_tell": 2}, "mean_difference": 0.085, "mean_absolute_difference_as_percent_of_the_mean_size": 3.8, "mean_absolute_difference_in_changes_between_members_as_percent_of_their_mean_size": 40.2}, "CCSD(T) against ωB97M-V": {"on_each_member's_sign": {"agree": 4, "disagree": 0}, "on_each_pair's_order": {"agree": 4, "disagree": 0, "too_close_to_tell": 2}, "mean_difference": 0.075, "mean_absolute_difference_as_percent_of_the_mean_size": 5.4, "mean_absolute_difference_in_changes_between_members_as_percent_of_their_mean_size": 49.5}}}, {"quantity": "the threshold at 0 K of dissociative ionisation, in eV", "methods_and_checks": ["A threshold is the least energy that an electron has to bring for the parts at rest, with no barrier or resonance calculated, and a negative one means that the step gives out energy. Single points in PySCF, in a triple-zeta basis with diffuse functions (quadruple zeta for CCSD(T)), on ωB97X-D3(BJ) structures, with a shared spin–orbit shift and, unless the value is vertical, zero-point energy. A member may never have been made. Each ion has the lowest form that any start reached. Other isomers weren't searched for, and may lie lower. The check that follows covers only the members that are marked as within it. On 16 measured thresholds of dissociative ionisation (of halomethanes, three hydrides and three carbonyls), ωB97M-V is off by a mean of 0.25 eV (2.1%), which passes the limit of 3% that was set beforehand, as do its trends."], "members": [{"member": "e⁻ + TiMe → Ti⁺ + CH3 + 2 e⁻", "note": "ωB97M-V is 0.37 eV from CCSD(T) for this value, so the main value is unsure.", "ωB97M-V": 8.71, "PBE0-D3(BJ)": 8.9, "r²SCAN-D4": 8.89, "B2GP-PLYP-D3(BJ)": 8.81, "CCSD(T)": 9.08}, {"member": "e⁻ + TiMe2 → TiMe⁺ + CH3 + 2 e⁻", "ωB97M-V": 8.98, "PBE0-D3(BJ)": 9.05, "r²SCAN-D4": 9.13, "B2GP-PLYP-D3(BJ)": 8.97, "CCSD(T)": 9.19}, {"member": "e⁻ + TiMe3 → TiMe2⁺ + CH3 + 2 e⁻", "ωB97M-V": 9.38, "PBE0-D3(BJ)": 9.35, "r²SCAN-D4": 9.34, "B2GP-PLYP-D3(BJ)": 9.4, "CCSD(T)": 9.59}, {"member": "e⁻ + TiMe4 → TiMe3⁺ + CH3 + 2 e⁻", "ωB97M-V": 9.59, "PBE0-D3(BJ)": 9.51, "r²SCAN-D4": 9.45, "B2GP-PLYP-D3(BJ)": 9.59, "CCSD(T)": 9.69}], "agreement": {"margin": 0.05, "all methods": {"on_each_member's_sign": {"agree": 4, "disagree": 0}, "on_each_pair's_order": {"agree": 6, "disagree": 0}}, "PBE0-D3(BJ) against ωB97M-V": {"on_each_member's_sign": {"agree": 4, "disagree": 0}, "on_each_pair's_order": {"agree": 6, "disagree": 0}, "mean_difference": 0.0375, "mean_absolute_difference_as_percent_of_the_mean_size": 1.0, "mean_absolute_difference_in_changes_between_members_as_percent_of_their_mean_size": 29.9}, "r²SCAN-D4 against ωB97M-V": {"on_each_member's_sign": {"agree": 4, "disagree": 0}, "on_each_pair's_order": {"agree": 6, "disagree": 0}, "mean_difference": 0.0375, "mean_absolute_difference_as_percent_of_the_mean_size": 1.4, "mean_absolute_difference_in_changes_between_members_as_percent_of_their_mean_size": 37.8}, "B2GP-PLYP-D3(BJ) against ωB97M-V": {"on_each_member's_sign": {"agree": 4, "disagree": 0}, "on_each_pair's_order": {"agree": 6, "disagree": 0}, "mean_difference": 0.0275, "mean_absolute_difference_as_percent_of_the_mean_size": 0.4, "mean_absolute_difference_in_changes_between_members_as_percent_of_their_mean_size": 11.5}, "CCSD(T) against ωB97M-V": {"on_each_member's_sign": {"agree": 4, "disagree": 0}, "on_each_pair's_order": {"agree": 6, "disagree": 0}, "mean_difference": 0.222, "mean_absolute_difference_as_percent_of_the_mean_size": 2.4, "mean_absolute_difference_in_changes_between_members_as_percent_of_their_mean_size": 26.6}}}, {"quantity": "the threshold at 0 K of dissociative attachment, with the electron on what remains, in eV", "methods_and_checks": ["A threshold is the least energy that an electron has to bring for the parts at rest, with no barrier or resonance calculated, and a negative one means that the step gives out energy. Single points in PySCF, in a triple-zeta basis with diffuse functions (quadruple zeta for CCSD(T)), on ωB97X-D3(BJ) structures, with a shared spin–orbit shift and, unless the value is vertical, zero-point energy. A member may never have been made. Each ion has the lowest form that any start reached. Other isomers weren't searched for, and may lie lower. Thresholds of attachment aren't checked against measurements."], "members": [{"member": "e⁻ + TiMe → Ti⁻ + CH3", "ωB97M-V": 2.05, "PBE0-D3(BJ)": 2.1, "r²SCAN-D4": 1.95, "B2GP-PLYP-D3(BJ)": 2.11, "CCSD(T)": 2.09}, {"member": "e⁻ + TiMe2 → TiMe⁻ + CH3", "ωB97M-V": 1.97, "PBE0-D3(BJ)": 2.01, "r²SCAN-D4": 2.0, "B2GP-PLYP-D3(BJ)": 1.96, "CCSD(T)": 1.91}, {"member": "e⁻ + TiMe3 → TiMe2⁻ + CH3", "note": "In ωB97M-V, TiMe2⁻ is a mixture of spins (⟨S²⟩ is 1.05, against 0.75 for a pure doublet), and no energy is corrected for that.", "ωB97M-V": 2.2, "PBE0-D3(BJ)": 2.21, "r²SCAN-D4": 2.19, "B2GP-PLYP-D3(BJ)": 2.29, "CCSD(T)": 2.23}, {"member": "e⁻ + TiMe4 → TiMe3⁻ + CH3", "note": "The singlet of TiMe3⁻ lies too close to its triplet to be sure of its spin.", "ωB97M-V": 2.08, "PBE0-D3(BJ)": 2.13, "r²SCAN-D4": 2.3, "B2GP-PLYP-D3(BJ)": 2.28, "CCSD(T)": 2.3}], "agreement": {"margin": 0.05, "all methods": {"on_each_member's_sign": {"agree": 4, "disagree": 0}, "on_each_pair's_order": {"agree": 3, "disagree": 1, "too_close_to_tell": 2}}, "PBE0-D3(BJ) against ωB97M-V": {"on_each_member's_sign": {"agree": 4, "disagree": 0}, "on_each_pair's_order": {"agree": 5, "disagree": 0, "too_close_to_tell": 1}, "mean_difference": 0.0375, "mean_absolute_difference_as_percent_of_the_mean_size": 1.8, "mean_absolute_difference_in_changes_between_members_as_percent_of_their_mean_size": 18.1}, "r²SCAN-D4 against ωB97M-V": {"on_each_member's_sign": {"agree": 4, "disagree": 0}, "on_each_pair's_order": {"agree": 3, "disagree": 1, "too_close_to_tell": 2}, "mean_difference": 0.035, "mean_absolute_difference_as_percent_of_the_mean_size": 4.3, "mean_absolute_difference_in_changes_between_members_as_percent_of_their_mean_size": 138.9}, "B2GP-PLYP-D3(BJ) against ωB97M-V": {"on_each_member's_sign": {"agree": 4, "disagree": 0}, "on_each_pair's_order": {"agree": 4, "disagree": 0, "too_close_to_tell": 2}, "mean_difference": 0.085, "mean_absolute_difference_as_percent_of_the_mean_size": 4.3, "mean_absolute_difference_in_changes_between_members_as_percent_of_their_mean_size": 91.7}, "CCSD(T) against ωB97M-V": {"on_each_member's_sign": {"agree": 4, "disagree": 0}, "on_each_pair's_order": {"agree": 4, "disagree": 1, "too_close_to_tell": 1}, "mean_difference": 0.0575, "mean_absolute_difference_as_percent_of_the_mean_size": 4.2, "mean_absolute_difference_in_changes_between_members_as_percent_of_their_mean_size": 118.1}}}]}